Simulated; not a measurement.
{"formula": "Mg2ZnF6", "space_group": "P-3m1", "property": "elastic stiffness", "method": {"name": "r²SCAN, from the stresses under strains of about 1% with the atoms relaxed, at 0 K", "program": "dft", "known_error": "In our tests of r²SCAN on semiconductors and insulators without moments, the bulk modulus was typically 6% from the measured one (167 crystals), and the shear modulus 4%, mostly too high (57)."}, "notes": ["The constants are the independent ones, in Voigt's notation, with x along a and y in the plane of a and b.", "The first three moduli are a polycrystal's, as Hill's means of Reuss's and Voigt's bounds, and they give the sound speeds and the Debye temperature. The hydrostatic bulk modulus is a single crystal's, in the limit of zero pressure. The minimum conductivity is Cahill's estimate of what vibrations alone would carry in the same solid fully disordered, at high temperature, and isn't the crystal's.", "An elastically stable crystal can still have unstable vibrations.", "The remaining notes are on the crystal's structure and ground state.", "The gap of a halide in r²SCAN is typically 25 to 35% too narrow, by our tests."], "values": {"bulk_modulus_GPa": 78.6, "shear_modulus_GPa": 40.6, "young_modulus_GPa": 104, "poisson_ratio": 0.28, "elastically_stable": true, "elastic_constants_GPa": {"C11": 171, "C12": 63.7, "C13": 49.4, "C33": 86.6, "C44": 34.4, "C14": 3.5}, "density_g_per_cm3": 3.75, "hydrostatic_bulk_modulus_GPa": 73.4, "bulk_modulus_bounds_GPa": [73.4, 83.8], "shear_modulus_bounds_GPa": [38.9, 42.3], "universal_anisotropy_index": 0.58, "bulk_over_shear_modulus": 1.94, "young_moduli_along_x_y_z_GPa": [134, 134, 65.8], "linear_compressibilities_along_x_y_z_per_TPa": [2.41, 2.41, 8.8], "longitudinal_sound_speed_km_per_s": 5.95, "transverse_sound_speed_km_per_s": 3.29, "mean_sound_speed_km_per_s": 3.67, "debye_temperature_K": 487, "minimum_lattice_thermal_conductivity_W_per_m_K": 1.4}, "structure": {"cell": {"a": 8.958, "c": 4.358}, "sites": [["Mg", "6g", 0.3389, 0, 0], ["Zn", "1a", 0, 0, 0], ["Zn", "2d", "1/3", "2/3", 0.4975], ["F", "6i", 0.1155, 0.8845, 0.7831], ["F", "6i", 0.2225, 0.7775, 0.2415], ["F", "6i", 0.4454, 0.5546, 0.7607]], "relaxed_in": "r²SCAN", "starting_structure": "a calculated one from the Alexandria database"}, "ground_state": {"method": "r²SCAN", "program": "dft", "energy_above_hull_meV_per_atom": 72, "magnetic_order": "none"}, "run_times": {"this_property": ["r²SCAN relaxation in a fixed cell for the elastic constants, 5 runs (27 atoms, 84 k-points): from 7 s (1 step) to 30 s (4 steps) on 16 vCPUs (Intel Xeon), summing to 95 s."]}}